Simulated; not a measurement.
{"property": "hyperfine couplings of a paramagnetic defect, as ESR and ENDOR would see them", "host": "monoclinic ZrO₂", "formula": "ZrO2", "defect": "Ge on a site of Zr next to Sr on a site of Zr", "symbol": "Ge_Zr–Sr_Zr", "charge": -1, "spin_S": "1/2", "method": "Every coupling is calculated by DFT, and not measured, in the plane-wave PAW program VASP 6.6.1 (a patched build), with the tensors as in Szász, Hornos, Marsman and Gali (Phys. Rev. B 88, 075202). Each is under its method's name: the screened hybrid HSE06; DD-PBE0, an unscreened hybrid with a share of 1/ε∞ = 0.206 of exact exchange (with ε∞ from r²SCAN in our DFT code); the meta-GGA r²SCAN; or the GGA PBEsol. With less exact exchange a trapped carrier tends to spread further. The cell has 144 sites, on r²SCAN's lattice from our DFT code, with the Γ point alone, a cutoff of 400 eV and the PAW files Ge_d_GW, O, Sr_sv_GW and Zr_sv_GW. The starting structure and the spin came from an earlier search over sites, shapes and spins, in r²SCAN and HSE06 in our DFT code. HSE06 relaxed it at that spin, aiming at forces under 0.05 eV/Å. Each method was then made self-consistent at that one structure and spin, from HSE06's orbitals. The contact term includes VASP's perturbative term for the core's polarisation at O, which VASP finds with a GGA's potential in every method. It leaves out the frozen core's polarisation at Ge, Sr and Zr. The calculation is scalar-relativistic, with no spin–orbit coupling, and so has no g shift and no orbital term. It has no vibrations either. Nuclear spins, moments and abundances are from EasySpin's table, after Stone (IAEA INDC(NDS)-0658 and 0650).", "lab_check": "For nuclei other than transition-metal guests' own, the method passed its check against 73 measured couplings of 45 centres: HSE06's median error in a coupling's size was 7%, with 65 within 30%. DD-PBE0's was 7%, r²SCAN's 10% and PBEsol's 19%. HSE06's median error in 16 measured quadrupole couplings' sizes was 8%, and 58 of 71 centres had the point group of their source's model. Signs weren't checked, and many of the measured values were read from abstracts or from others' tables. Another 8 measured centres have no finished calculation.", "known_error": "In tests in HSE06 on a few centres, the largest coupling of the atom with the most spin changed by up to 7% in a cell twice as large (5 centres, in SiC, AlN, Si₃N₄ and HfO₂), by up to 3% with a higher cutoff and finer grids (9 centres), and by under 1% when relaxed further (10). In the first two of those tests, weaker couplings changed by up to 11% and 6%. All of those were at the Γ point. For five more centres in smaller cells of InGaZnO₄, In₂O₃ and ZnO, three of them at a mean-value point, the higher cutoff and finer grids changed none by over 4%. In narrower gaps the spin reaches further, and the errors are larger: for Se⁺ in Si, in PBEsol, 512 sites on a mesh changed the nearest Si's coupling by about 20%, and a weaker one by over a factor of two. Each PAW file was tested on a few small radicals or free ions, against all-electron X2C in PySCF in the same functional, with the coupling's operator by our own code. Each isotope below has VASP's error in a for the worst test with s-like spin, and for the worst with pure p or d spin, whose a comes from polarisation alone, where there was such a test. Those errors are percentages of the all-electron HSE06 value, and a positive one lies on the side away from zero. With p or d spin, much of r²SCAN's and PBEsol's difference from HSE06 in a is this error in the core's treatment, so b and the atoms' spins compare the functionals more fairly. The field gradients weren't tested in that way. Quadrupole couplings of B, Zn, Ga, Ge and In may be somewhat off. Searching 61 defects again, with three times the random moves, found a lower state at 7 of their 183 stable charges (4%).", "definitions": "Couplings are for H = S·A·I, with the state's whole spin S, and include the sign of the isotope's magnetic moment. The isotropic part a is the contact term. The axial part b is half of the dipolar principal value of largest size, so an axial tensor has a + 2b along its axis and a − b across it. At g = 2, 28.0 MHz splits a line by 1 mT. Vzz is the electric field gradient's principal value of largest size, and η is |Vxx − Vyy|/|Vzz|. In the methods other than HSE06, b and Vzz are from the principal values whose axes lie nearest to HSE06's. An atom's spin is the net spin, in electrons, of all the space that is nearer to it than to any other atom, so a vacancy's is shared among its neighbours. The parts by angular momentum are those within its PAW sphere, which misses much of a diffuse orbital and can take in some of a neighbour's. Places are in Å from the defect's middle. They and the axes are in the Cartesian frame of the primitive cell below. A small v is a vacancy.", "notes": ["In the search this charge was never the lowest, at any Fermi level in the gap, so it would be seen only out of equilibrium, as after light or irradiation.", "A small a of Zr is rough, and wasn't used in finding the point group. The couplings were calculated with VASP's fine grid doubled. "], "structure_in_HSE06": {"in_words": "One Ge lies 0.33 Å from a 7-fold site of Zr, with 6 O at 1.85 to 2.05 Å. One Sr lies 0.31 Å from a 7-fold site of Zr, with 7 O at 2.29 to 2.57 Å. Those two atoms are 3.81 Å apart.", "atoms_as_element_x_y_z_spin": ["Ge 1.35 1.31 -0.30 -0.01", "Sr -1.35 -1.31 0.30 0.01", "O 0.83 -0.10 0.78 0.48", "O -0.30 2.18 -0.37 0.01", "O 2.36 2.62 -1.30 0.00", "O 0.57 0.44 -1.85 0.01", "O 2.07 2.33 1.18 0.00", "O 2.86 0.10 -0.96 0.00", "O -0.32 -3.22 -0.43 0.00", "O -2.37 0.14 -1.20 0.00", "O -0.68 -2.21 2.42 0.00", "O -2.79 0.18 1.64 0.00", "O -2.75 -2.63 -1.38 0.00", "O -3.20 -2.68 1.45 0.00", "O 2.68 -0.19 1.82 0.50"]}, "spin_on_all_atoms_by_element": {"HSE06": {"Ge": -0.01, "O": 1.02, "Sr": 0.01, "Zr": -0.03}, "DD-PBE0": {"Ge": -0.01, "O": 1.02, "Sr": 0.01, "Zr": -0.03}, "r²SCAN": {"Ge": -0.01, "O": 1.02, "Sr": 0.01, "Zr": -0.02}, "PBEsol": {"Ge": 0.0, "O": 1.01, "Sr": 0.01, "Zr": -0.01}}, "isotopes": {"⁸⁷Sr": {"I": "9/2", "γ/2π_MHz/T": -1.851, "Q_barn": 0.305, "natural_abundance_percent": 7.0, "tests_on_radicals": {"with s-like spin": {"all_electron_a_in_HSE06_MHz": -405, "VASP's_error_percent": {"HSE06": -2, "r²SCAN": 24, "PBEsol": -1}}, "VASP's_error_in_b_in_HSE06_percent": 8}}, "⁷³Ge": {"I": "9/2", "γ/2π_MHz/T": -1.49, "Q_barn": -0.19, "natural_abundance_percent": 7.73, "tests_on_radicals": {"with s-like spin": {"all_electron_a_in_HSE06_MHz": -209, "VASP's_error_percent": {"HSE06": -3, "r²SCAN": -4, "PBEsol": 0}}, "with pure p spin": {"all_electron_a_in_HSE06_MHz": -60.2, "VASP's_error_percent": {"HSE06": -12, "r²SCAN": -18, "PBEsol": 1}}, "VASP's_error_in_b_in_HSE06_percent": -1}}, "¹⁷O": {"I": "5/2", "γ/2π_MHz/T": -5.774, "Q_barn": -0.0256, "natural_abundance_percent": 0.038, "tests_on_radicals": {"with s-like spin": {"all_electron_a_in_HSE06_MHz": -275, "VASP's_error_percent": {"HSE06": 3, "r²SCAN": 15, "PBEsol": 6}}, "with pure p spin": {"all_electron_a_in_HSE06_MHz": -58.8, "VASP's_error_percent": {"HSE06": 5, "r²SCAN": 69, "PBEsol": 19}}, "VASP's_error_in_b_in_HSE06_percent": 2}}, "⁹¹Zr": {"I": "5/2", "γ/2π_MHz/T": -3.975, "Q_barn": -0.176, "natural_abundance_percent": 11.22, "tests_on_radicals": {"with pure d spin": {"all_electron_a_in_HSE06_MHz": 241, "VASP's_error_percent": {"HSE06": 16, "r²SCAN": 58}}, "with s-like spin": {"all_electron_a_in_HSE06_MHz": -255, "VASP's_error_percent": {"HSE06": -12, "r²SCAN": -9, "PBEsol": -10}}, "VASP's_error_in_b_in_HSE06_percent": 0}}}, "about_the_shells": "No symmetry was imposed on the runs. The approximate point group has those of the crystal's operations that keep the nearby atoms within 0.07 Å (0.2 Å in a flexible network, if its bonds match), and the main spins and their couplings within 15%, in HSE06 or on a mesh if one was run. Spins and tensors are averaged over it, since the supercell and its k-point often have less symmetry than the defect. Where they split like nuclei by more than that, the group found is too low. A shell is the nuclei of one element that lie about as far from the defect's middle and whose principal values match within about 5% of the largest, by symmetry or by chance. Its values are their mean, and its place, neighbours and axis are those of one of them. Only the defect's own atoms, those with the most spin and the most strongly coupled are given, and none that lies nearly as close to the defect's image in the next cell. The values are for one frozen structure, whose spin can be gathered on fewer atoms than ESR finds. A real centre that hops or tunnels between like distortions shows their average, and one on another of the host's sites may differ.", "approximate_point_group": "C1", "shells": [{"nucleus": "⁸⁷Sr", "count": 1, "role": "the defect's own", "place_Å": "-1.35 -1.32 0.30", "from_the_nearest_atom_with_the_most_spin_Å": 4.45, "neighbours": "7 O at 2.29 to 2.57 Å", "spin_on_each_atom": {"HSE06": 0.007, "DD-PBE0": 0.008, "r²SCAN": 0.008, "PBEsol": 0.009}, "spin_in_its_sphere_in_HSE06": {"s": 0.003, "p": 0.004, "d": 0.003, "f": 0.001}, "isotropic_a_MHz": {"HSE06": -7.59, "DD-PBE0": -7.8, "r²SCAN": -10.9, "PBEsol": -8.12}, "axial_b_MHz": {"HSE06": -2.07, "DD-PBE0": -2.1, "r²SCAN": -2.23, "PBEsol": -2.28}, "principal_values_in_HSE06_MHz": [-11.7, -5.53, -5.51], "axis_of_b_in_HSE06": "0.80 0.58 0.15", "quadrupole_coupling_eQVzz/h_MHz": {"HSE06": -84.6, "DD-PBE0": -84.5, "r²SCAN": -86.4, "PBEsol": -81.3}, "η_in_HSE06": 0.93}, {"nucleus": "⁷³Ge", "count": 1, "role": "the defect's own", "place_Å": "1.35 1.32 -0.30", "from_the_nearest_atom_with_the_most_spin_Å": 2.92, "neighbours": "6 O at 1.85 to 2.05 Å", "spin_on_each_atom": {"HSE06": -0.005, "DD-PBE0": -0.005, "r²SCAN": -0.005, "PBEsol": -0.003}, "spin_in_its_sphere_in_HSE06": {"s": -0.002, "p": -0.005}, "isotropic_a_MHz": {"HSE06": 7.16, "DD-PBE0": 6.81, "r²SCAN": 7.32, "PBEsol": 6.53}, "axial_b_MHz": {"HSE06": 0.21, "DD-PBE0": 0.19, "r²SCAN": 0.22, "PBEsol": 0.14}, "principal_values_in_HSE06_MHz": [7.57, 7.03, 6.87], "axis_of_b_in_HSE06": "0.35 0.73 -0.59", "quadrupole_coupling_eQVzz/h_MHz": {"HSE06": 8.97, "DD-PBE0": 8.9, "r²SCAN": 8.87, "PBEsol": 8.97}, "η_in_HSE06": 0.48}, {"nucleus": "¹⁷O", "count": 1, "role": "the one with the most spin in HSE06", "place_Å": "2.68 -0.19 1.82", "neighbours": "1 O at 2.12 Å and 3 Zr at 2.13 to 2.16 Å", "spin_on_each_atom": {"HSE06": 0.501, "DD-PBE0": 0.496, "r²SCAN": 0.487, "PBEsol": 0.458}, "spin_in_its_sphere_in_HSE06": {"s": 0.012, "p": 0.431}, "isotropic_a_MHz": {"HSE06": -72.2, "DD-PBE0": -67.3, "r²SCAN": -94.8, "PBEsol": -49.5}, "core's_part_of_a_in_HSE06_MHz": 70.5, "axial_b_MHz": {"HSE06": -82.0, "DD-PBE0": -81.1, "r²SCAN": -79.7, "PBEsol": -72.5}, "principal_values_in_HSE06_MHz": [-236, 9.92, 9.61], "axis_of_b_in_HSE06": "0.78 -0.22 0.59", "quadrupole_coupling_eQVzz/h_MHz": {"HSE06": -7.18, "DD-PBE0": -7.08, "r²SCAN": -6.82, "PBEsol": -6.15}, "η_in_HSE06": 0.2}, {"nucleus": "¹⁷O", "count": 1, "place_Å": "0.83 -0.10 0.78", "from_the_nearest_atom_with_the_most_spin_Å": 2.12, "neighbours": "1 Ge at 1.85 Å, 1 O at 2.12 Å, 1 Zr at 2.17 Å and 1 Sr at 2.54 Å", "spin_on_each_atom": {"HSE06": 0.479, "DD-PBE0": 0.475, "r²SCAN": 0.463, "PBEsol": 0.441}, "spin_in_its_sphere_in_HSE06": {"s": 0.011, "p": 0.41}, "isotropic_a_MHz": {"HSE06": -66.5, "DD-PBE0": -61.8, "r²SCAN": -86.7, "PBEsol": -44.9}, "core's_part_of_a_in_HSE06_MHz": 67.1, "axial_b_MHz": {"HSE06": -77.8, "DD-PBE0": -76.9, "r²SCAN": -74.9, "PBEsol": -68.8}, "principal_values_in_HSE06_MHz": [-222, 11.9, 10.6], "axis_of_b_in_HSE06": "0.91 -0.03 0.42", "quadrupole_coupling_eQVzz/h_MHz": {"HSE06": 7.95, "DD-PBE0": 7.86, "r²SCAN": 7.5, "PBEsol": 7.18}, "η_in_HSE06": 0.49}, {"nucleus": "⁹¹Zr", "count": 1, "place_Å": "0.95 -1.10 2.71", "from_the_nearest_atom_with_the_most_spin_Å": 2.15, "neighbours": "7 O at 2.00 to 2.36 Å", "spin_on_each_atom": {"HSE06": -0.017, "DD-PBE0": -0.016, "r²SCAN": -0.015, "PBEsol": -0.011}, "spin_in_its_sphere_in_HSE06": {"s": -0.003, "p": -0.001, "d": -0.013}, "isotropic_a_MHz": {"HSE06": 13.0, "DD-PBE0": 12.6, "r²SCAN": 11.2, "PBEsol": 9.0}, "axial_b_MHz": {"HSE06": -0.65, "DD-PBE0": -0.61, "r²SCAN": -0.6, "PBEsol": -0.56}, "principal_values_in_HSE06_MHz": [14.1, 13.2, 11.7], "axis_of_b_in_HSE06": "0.08 0.51 0.86", "quadrupole_coupling_eQVzz/h_MHz": {"HSE06": -43.6, "DD-PBE0": -43.6, "r²SCAN": -42.9, "PBEsol": -43.4}, "η_in_HSE06": 0.77}, {"nucleus": "¹⁷O", "count": 1, "place_Å": "4.88 0.39 3.30", "from_the_nearest_atom_with_the_most_spin_Å": 2.71, "neighbours": "3 Zr at 2.06 to 2.14 Å", "spin_on_each_atom": {"HSE06": 0.017, "DD-PBE0": 0.018, "r²SCAN": 0.022, "PBEsol": 0.027}, "spin_in_its_sphere_in_HSE06": {"s": 0.001, "p": 0.015}, "isotropic_a_MHz": {"HSE06": -4.34, "DD-PBE0": -4.2, "r²SCAN": -5.55, "PBEsol": -3.4}, "core's_part_of_a_in_HSE06_MHz": 2.43, "axial_b_MHz": {"HSE06": -3.12, "DD-PBE0": -3.24, "r²SCAN": -3.84, "PBEsol": -4.34}, "principal_values_in_HSE06_MHz": [-10.6, -1.29, -1.16], "axis_of_b_in_HSE06": "0.76 0.47 0.46", "quadrupole_coupling_eQVzz/h_MHz": {"HSE06": -0.6, "DD-PBE0": -0.56, "r²SCAN": -0.43, "PBEsol": -0.37}, "η_in_HSE06": 0.25}, {"nucleus": "¹⁷O", "count": 1, "place_Å": "4.40 -2.25 2.22", "from_the_nearest_atom_with_the_most_spin_Å": 2.72, "neighbours": "3 Zr at 2.05 to 2.18 Å", "spin_on_each_atom": {"HSE06": 0.013, "DD-PBE0": 0.014, "r²SCAN": 0.018, "PBEsol": 0.022}, "spin_in_its_sphere_in_HSE06": {"p": 0.012}, "isotropic_a_MHz": {"HSE06": -2.55, "DD-PBE0": -2.48, "r²SCAN": -3.56, "PBEsol": -2.14}, "core's_part_of_a_in_HSE06_MHz": 1.93, "axial_b_MHz": {"HSE06": -2.53, "DD-PBE0": -2.65, "r²SCAN": -3.2, "PBEsol": -3.65}, "principal_values_in_HSE06_MHz": [-7.62, -0.05, 0.01], "axis_of_b_in_HSE06": "-0.62 0.78 -0.03", "quadrupole_coupling_eQVzz/h_MHz": {"HSE06": -0.68, "DD-PBE0": -0.64, "r²SCAN": -0.53, "PBEsol": -0.51}, "η_in_HSE06": 0.98}, {"nucleus": "⁹¹Zr", "count": 1, "place_Å": "3.55 -1.52 0.36", "from_the_nearest_atom_with_the_most_spin_Å": 2.16, "neighbours": "7 O at 2.07 to 2.21 Å", "spin_on_each_atom": {"HSE06": -0.006, "DD-PBE0": -0.006, "r²SCAN": -0.006, "PBEsol": -0.004}, "spin_in_its_sphere_in_HSE06": {"s": -0.001, "d": -0.004}, "isotropic_a_MHz": {"HSE06": 6.06, "DD-PBE0": 5.72, "r²SCAN": 5.87, "PBEsol": 5.61}, "axial_b_MHz": {"HSE06": 0.31, "DD-PBE0": 0.29, "r²SCAN": 0.32, "PBEsol": 0.26}, "principal_values_in_HSE06_MHz": [6.67, 5.93, 5.57], "axis_of_b_in_HSE06": "-0.27 0.78 0.57", "quadrupole_coupling_eQVzz/h_MHz": {"HSE06": -23.8, "DD-PBE0": -23.8, "r²SCAN": -23.8, "PBEsol": -23.7}, "η_in_HSE06": 0.9}], "agreement_between_methods": {"about": "Each is against HSE06. The overlap is 1 − Σ|s − s′|/Σ(|s| + |s′|) over all atoms, and is 1 where their spins are the same. The counts and the mean are over the shells above that have a principal value of 5 MHz or more in HSE06, and the mean is of the changes' sizes, in the principal value whose axis lies nearest to that of HSE06's largest. DD-PBE0 has nearly HSE06's share of exact exchange in this host, so their agreement is little test.", "DD-PBE0": {"overlap_of_the_atoms'_spins": 0.99, "shells_with_the_same_sign_of_a": "8 of 8", "same_strongest_shell": true, "mean_change_in_the_largest_principal_value_percent": 3}, "r²SCAN": {"overlap_of_the_atoms'_spins": 0.97, "shells_with_the_same_sign_of_a": "8 of 8", "same_strongest_shell": true, "mean_change_in_the_largest_principal_value_percent": 15}, "PBEsol": {"overlap_of_the_atoms'_spins": 0.92, "shells_with_the_same_sign_of_a": "8 of 8", "same_strongest_shell": true, "mean_change_in_the_largest_principal_value_percent": 16}}, "host_crystal": {"space_group": "P2_1/c", "primitive_cell_Å": ["5.1534 0.0000 -0.0098", "0.0000 5.2249 0.0000", "-0.8617 0.0000 5.2606"], "supercell_matrix": [[-1, -2, -1], [1, -2, 1], [-2, 1, 1]], "nearest_image_Å": 12.5}, "run_times": ["a rough start in PBEsol or PBEsol+U, an HSE06 relaxation, and the couplings in HSE06 and then in the three other methods, in VASP (144 atoms): 6,385 s on 16 vCPUs (Intel Xeon)."]}